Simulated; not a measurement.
{"formula": "Na3WO4F", "space_group": "Pnma", "property": "shifts of the vibrations at Γ with pressure", "method": {"name": "harmonic modes at Γ, from force constants by perturbation theory in r²SCAN, in cells with 2% less and more volume, with the shape and atoms relaxed", "program": "The DFT code, with our own scripts for the modes and their slopes", "known_error": "In our tests on 14 insulators without moments, half of 62 measured slopes, all under 10 cm⁻¹ per GPa, were met within 0.4, and nine in ten within 1.1."}, "notes": ["A Grüneisen parameter is −d ln ν/d ln V, and a slope is that times the frequency over the bulk modulus, both at zero pressure and 0 K.", "In our tests, two codes' Grüneisen parameters differed by up to 0.15 for lines above 170 cm⁻¹, and mostly by up to 0.4 for those from 90 to 150, and none under 90 was compared. For a line near 90 cm⁻¹ that pressure softens fast, they were −5.9 and −4.4.", "Polar modes are taken at their transverse frequencies.", "The values leave out spin–orbit coupling.", "The remaining notes are on the crystal's structure and ground state.", "In a wide-gap oxide of Ti, V, Nb, Ta, Mo or W, the gap in r²SCAN is typically 0 to 15% below the measured edge of absorption, by our tests."], "structure": {"cell": {"a": 5.551, "b": 7.505, "c": 12.834}, "sites": [["Na", "4c", 0.2252, 0.25, 0.1079], ["Na", "8d", 0.2234, 0.5414, 0.8199], ["W", "4c", 0.2091, 0.25, 0.5844], ["O", "4c", 0.3244, 0.25, 0.4553], ["O", "4c", 0.3872, 0.25, 0.9205], ["O", "8d", 0.1887, 0.5567, 0.1512], ["F", "4c", 0.0051, 0.25, 0.2686]], "relaxed_in": "r²SCAN", "starting_structure": "a calculated one from the Materials Project"}, "values": {"highest_mode_slope_cm-1_per_GPa": 6.6, "highest_mode_gruneisen_parameter": 0.26, "least_gruneisen_parameter_of_modes_from_50_cm-1": -3.7, "modes": [{"frequency_cm-1": 54, "symmetry": "B1g", "allowed_in": "Raman", "gruneisen_parameter": -0.1, "slope_cm-1_per_GPa": -0.2, "kinetic_energy_and_motion": "W 50%, Na 23%, O 19%; shifts WO₄ groups"}, {"frequency_cm-1": 56, "symmetry": "B1u", "allowed_in": "infrared", "gruneisen_parameter": 1.4, "slope_cm-1_per_GPa": 2.1, "kinetic_energy_and_motion": "W 73%, O 22%; shifts WO₄ groups"}, {"frequency_cm-1": 57, "symmetry": "Ag", "allowed_in": "Raman", "gruneisen_parameter": 1.3, "slope_cm-1_per_GPa": 2.0, "kinetic_energy_and_motion": "W 59%, O 24%; shifts WO₄ groups"}, {"frequency_cm-1": 58, "symmetry": "Au", "allowed_in": "neither Raman nor infrared", "gruneisen_parameter": 2.9, "slope_cm-1_per_GPa": 4.5, "kinetic_energy_and_motion": "W 65%, O 28%; shifts WO₄ groups"}, {"frequency_cm-1": 62, "symmetry": "B3g", "allowed_in": "Raman", "gruneisen_parameter": -3.7, "slope_cm-1_per_GPa": -6.3, "kinetic_energy_and_motion": "O 66%, Na 29%; turns WO₄ groups"}, {"frequency_cm-1": 71, "symmetry": "B2g", "allowed_in": "Raman", "gruneisen_parameter": 1.5, "slope_cm-1_per_GPa": 2.9, "kinetic_energy_and_motion": "W 76%, O 22%; shifts WO₄ groups"}, {"frequency_cm-1": 74, "symmetry": "Ag", "allowed_in": "Raman", "gruneisen_parameter": 3.3, "slope_cm-1_per_GPa": 6.6, "kinetic_energy_and_motion": "W 45%, O 27%, Na 22%; shifts WO₄ groups"}, {"frequency_cm-1": 75, "symmetry": "B3g", "allowed_in": "Raman", "gruneisen_parameter": 2.4, "slope_cm-1_per_GPa": 4.8, "kinetic_energy_and_motion": "W 61%, O 34%; shifts WO₄ groups"}, {"frequency_cm-1": 80, "symmetry": "B1g", "allowed_in": "Raman", "gruneisen_parameter": 6.5, "slope_cm-1_per_GPa": 13.9, "kinetic_energy_and_motion": "O 63%, Na 25%; turns WO₄ groups"}, {"frequency_cm-1": 81, "symmetry": "B2g", "allowed_in": "Raman", "gruneisen_parameter": 2.0, "slope_cm-1_per_GPa": 4.3, "kinetic_energy_and_motion": "W 70%, O 27%; shifts WO₄ groups"}, {"frequency_cm-1": 84, "symmetry": "B3u", "allowed_in": "infrared", "gruneisen_parameter": 1.6, "slope_cm-1_per_GPa": 3.5, "kinetic_energy_and_motion": "W 70%, O 27%; shifts WO₄ groups"}, {"frequency_cm-1": 86, "symmetry": "Ag", "allowed_in": "Raman", "gruneisen_parameter": 0.8, "slope_cm-1_per_GPa": 1.9, "kinetic_energy_and_motion": "W 47%, Na 24%, O 23%; shifts WO₄ groups"}, {"frequency_cm-1": 97, "symmetry": "B2u", "allowed_in": "infrared", "gruneisen_parameter": 5.3, "slope_cm-1_per_GPa": 14.0, "kinetic_energy_and_motion": "O 50%, Na 39%"}, {"frequency_cm-1": 107, "symmetry": "B3g", "allowed_in": "Raman", "gruneisen_parameter": 1.2, "slope_cm-1_per_GPa": 3.4, "kinetic_energy_and_motion": "O 79%; turns WO₄ groups"}, {"frequency_cm-1": 117, "symmetry": "Au", "allowed_in": "neither Raman nor infrared", "gruneisen_parameter": 0.7, "slope_cm-1_per_GPa": 2.2, "kinetic_energy_and_motion": "O 84%; turns WO₄ groups"}, {"frequency_cm-1": 118, "symmetry": "B3u", "allowed_in": "infrared", "gruneisen_parameter": 2.4, "slope_cm-1_per_GPa": 7.5, "kinetic_energy_and_motion": "Na 63%, W 17%"}, {"frequency_cm-1": 128, "symmetry": "B1g", "allowed_in": "Raman", "gruneisen_parameter": 1.1, "slope_cm-1_per_GPa": 3.7, "kinetic_energy_and_motion": "O 69%, Na 17%; turns WO₄ groups"}, {"frequency_cm-1": 129, "symmetry": "B1u", "allowed_in": "infrared", "gruneisen_parameter": 2.5, "slope_cm-1_per_GPa": 8.6, "kinetic_energy_and_motion": "Na 46%, O 32%"}, {"frequency_cm-1": 130, "symmetry": "Ag", "allowed_in": "Raman", "gruneisen_parameter": 1.7, "slope_cm-1_per_GPa": 6.0, "kinetic_energy_and_motion": "Na 80%, O 16%"}, {"frequency_cm-1": 133, "symmetry": "B2g", "allowed_in": "Raman", "gruneisen_parameter": 1.2, "slope_cm-1_per_GPa": 4.3, "kinetic_energy_and_motion": "Na 70%, F 24%"}, {"frequency_cm-1": 135, "symmetry": "Au", "allowed_in": "neither Raman nor infrared", "gruneisen_parameter": 2.7, "slope_cm-1_per_GPa": 9.9, "kinetic_energy_and_motion": "Na 74%, O 23%"}, {"frequency_cm-1": 140, "symmetry": "B2g", "allowed_in": "Raman", "gruneisen_parameter": 1.9, "slope_cm-1_per_GPa": 7.3, "kinetic_energy_and_motion": "Na 56%, O 35%"}, {"frequency_cm-1": 145, "symmetry": "B2u", "allowed_in": "infrared", "gruneisen_parameter": -0.3, "slope_cm-1_per_GPa": -1.3, "kinetic_energy_and_motion": "O 68%, Na 30%; turns WO₄ groups"}, {"frequency_cm-1": 147, "symmetry": "B3u", "allowed_in": "infrared", "gruneisen_parameter": 1.8, "slope_cm-1_per_GPa": 7.1, "kinetic_energy_and_motion": "Na 48%, O 28%, F 20%"}, {"frequency_cm-1": 148, "symmetry": "B1g", "allowed_in": "Raman", "gruneisen_parameter": 0.6, "slope_cm-1_per_GPa": 2.4, "kinetic_energy_and_motion": "Na 46%, O 45%"}, {"frequency_cm-1": 148, "symmetry": "B3g", "allowed_in": "Raman", "gruneisen_parameter": 2.3, "slope_cm-1_per_GPa": 9.1, "kinetic_energy_and_motion": "Na 97%"}, {"frequency_cm-1": 153, "symmetry": "Ag", "allowed_in": "Raman", "gruneisen_parameter": 1.7, "slope_cm-1_per_GPa": 7.1, "kinetic_energy_and_motion": "Na 44%, O 42%"}, {"frequency_cm-1": 156, "symmetry": "B2u", "allowed_in": "infrared", "gruneisen_parameter": 0.5, "slope_cm-1_per_GPa": 2.1, "kinetic_energy_and_motion": "O 45%, Na 44%"}, {"frequency_cm-1": 157, "symmetry": "B1u", "allowed_in": "infrared", "gruneisen_parameter": 1.9, "slope_cm-1_per_GPa": 8.0, "kinetic_energy_and_motion": "Na 91%"}, {"frequency_cm-1": 162, "symmetry": "B2u", "allowed_in": "infrared", "gruneisen_parameter": 1.7, "slope_cm-1_per_GPa": 7.4, "kinetic_energy_and_motion": "Na 88%"}, {"frequency_cm-1": 162, "symmetry": "B1g", "allowed_in": "Raman", "gruneisen_parameter": 1.7, "slope_cm-1_per_GPa": 7.3, "kinetic_energy_and_motion": "Na 89%"}, {"frequency_cm-1": 164, "symmetry": "B2g", "allowed_in": "Raman", "gruneisen_parameter": 1.0, "slope_cm-1_per_GPa": 4.4, "kinetic_energy_and_motion": "O 50%, Na 44%"}, {"frequency_cm-1": 164, "symmetry": "B3u", "allowed_in": "infrared", "gruneisen_parameter": 1.7, "slope_cm-1_per_GPa": 7.5, "kinetic_energy_and_motion": "O 55%, Na 32%"}, {"frequency_cm-1": 167, "symmetry": "B1u", "allowed_in": "infrared", "gruneisen_parameter": 0.7, "slope_cm-1_per_GPa": 2.9, "kinetic_energy_and_motion": "O 60%, Na 36%; turns WO₄ groups"}, {"frequency_cm-1": 176, "symmetry": "Au", "allowed_in": "neither Raman nor infrared", "gruneisen_parameter": 1.18, "slope_cm-1_per_GPa": 5.7, "kinetic_energy_and_motion": "Na 65%, O 21%"}, {"frequency_cm-1": 178, "symmetry": "B3g", "allowed_in": "Raman", "gruneisen_parameter": 0.92, "slope_cm-1_per_GPa": 4.4, "kinetic_energy_and_motion": "Na 73%, F 25%"}, {"frequency_cm-1": 179, "symmetry": "Au", "allowed_in": "neither Raman nor infrared", "gruneisen_parameter": 0.99, "slope_cm-1_per_GPa": 4.8, "kinetic_energy_and_motion": "Na 77%"}, {"frequency_cm-1": 189, "symmetry": "Ag", "allowed_in": "Raman", "gruneisen_parameter": 0.47, "slope_cm-1_per_GPa": 2.4, "kinetic_energy_and_motion": "Na 62%, F 35%"}, {"frequency_cm-1": 189, "symmetry": "B3u", "allowed_in": "infrared", "gruneisen_parameter": 0.69, "slope_cm-1_per_GPa": 3.5, "kinetic_energy_and_motion": "Na 75%, F 22%"}, {"frequency_cm-1": 203, "symmetry": "Au", "allowed_in": "neither Raman nor infrared", "gruneisen_parameter": 1.5, "slope_cm-1_per_GPa": 8.3, "kinetic_energy_and_motion": "O 56%, Na 43%"}, {"frequency_cm-1": 204, "symmetry": "B2g", "allowed_in": "Raman", "gruneisen_parameter": 1.05, "slope_cm-1_per_GPa": 5.8, "kinetic_energy_and_motion": "Na 92%"}, {"frequency_cm-1": 213, "symmetry": "B1g", "allowed_in": "Raman", "gruneisen_parameter": 1.32, "slope_cm-1_per_GPa": 7.6, "kinetic_energy_and_motion": "Na 96%"}, {"frequency_cm-1": 215, "symmetry": "B1u", "allowed_in": "infrared", "gruneisen_parameter": 0.81, "slope_cm-1_per_GPa": 4.7, "kinetic_energy_and_motion": "Na 89%"}, {"frequency_cm-1": 215, "symmetry": "B2u", "allowed_in": "infrared", "gruneisen_parameter": 2.24, "slope_cm-1_per_GPa": 13.0, "kinetic_energy_and_motion": "Na 84%"}, {"frequency_cm-1": 217, "symmetry": "B3g", "allowed_in": "Raman", "gruneisen_parameter": 2.38, "slope_cm-1_per_GPa": 14.0, "kinetic_energy_and_motion": "Na 73%, O 27%"}, {"frequency_cm-1": 220, "symmetry": "B2g", "allowed_in": "Raman", "gruneisen_parameter": 1.1, "slope_cm-1_per_GPa": 6.6, "kinetic_energy_and_motion": "Na 87%"}, {"frequency_cm-1": 221, "symmetry": "B1g", "allowed_in": "Raman", "gruneisen_parameter": 2.39, "slope_cm-1_per_GPa": 14.3, "kinetic_energy_and_motion": "Na 78%, O 18%"}, {"frequency_cm-1": 222, "symmetry": "B3u", "allowed_in": "infrared", "gruneisen_parameter": 1.3, "slope_cm-1_per_GPa": 7.8, "kinetic_energy_and_motion": "Na 57%, F 36%"}, {"frequency_cm-1": 224, "symmetry": "Ag", "allowed_in": "Raman", "gruneisen_parameter": 1.57, "slope_cm-1_per_GPa": 9.5, "kinetic_energy_and_motion": "Na 63%, F 33%"}, {"frequency_cm-1": 224, "symmetry": "Au", "allowed_in": "neither Raman nor infrared", "gruneisen_parameter": 1.63, "slope_cm-1_per_GPa": 9.9, "kinetic_energy_and_motion": "Na 81%"}, {"frequency_cm-1": 230, "symmetry": "B1u", "allowed_in": "infrared", "gruneisen_parameter": 1.03, "slope_cm-1_per_GPa": 6.4, "kinetic_energy_and_motion": "Na 85%"}, {"frequency_cm-1": 236, "symmetry": "B1u", "allowed_in": "infrared", "gruneisen_parameter": 1.5, "slope_cm-1_per_GPa": 9.6, "kinetic_energy_and_motion": "Na 73%"}, {"frequency_cm-1": 237, "symmetry": "B2g", "allowed_in": "Raman", "gruneisen_parameter": 0.94, "slope_cm-1_per_GPa": 6.0, "kinetic_energy_and_motion": "Na 89%"}, {"frequency_cm-1": 238, "symmetry": "B2u", "allowed_in": "infrared", "gruneisen_parameter": 1.94, "slope_cm-1_per_GPa": 12.5, "kinetic_energy_and_motion": "Na 72%, O 25%"}, {"frequency_cm-1": 240, "symmetry": "B3g", "allowed_in": "Raman", "gruneisen_parameter": 1.72, "slope_cm-1_per_GPa": 11.2, "kinetic_energy_and_motion": "Na 65%, F 19%"}, {"frequency_cm-1": 245, "symmetry": "B3u", "allowed_in": "infrared", "gruneisen_parameter": 0.98, "slope_cm-1_per_GPa": 6.5, "kinetic_energy_and_motion": "Na 91%"}, {"frequency_cm-1": 246, "symmetry": "Au", "allowed_in": "neither Raman nor infrared", "gruneisen_parameter": 1.52, "slope_cm-1_per_GPa": 10.2, "kinetic_energy_and_motion": "F 60%, Na 35%"}, {"frequency_cm-1": 247, "symmetry": "B3g", "allowed_in": "Raman", "gruneisen_parameter": 1.56, "slope_cm-1_per_GPa": 10.4, "kinetic_energy_and_motion": "F 49%, Na 46%"}, {"frequency_cm-1": 247, "symmetry": "Ag", "allowed_in": "Raman", "gruneisen_parameter": 1.53, "slope_cm-1_per_GPa": 10.3, "kinetic_energy_and_motion": "Na 85%"}, {"frequency_cm-1": 257, "symmetry": "B3u", "allowed_in": "infrared", "gruneisen_parameter": 1.34, "slope_cm-1_per_GPa": 9.3, "kinetic_energy_and_motion": "F 52%, Na 46%"}, {"frequency_cm-1": 259, "symmetry": "Ag", "allowed_in": "Raman", "gruneisen_parameter": 1.3, "slope_cm-1_per_GPa": 9.1, "kinetic_energy_and_motion": "Na 50%, F 48%"}, {"frequency_cm-1": 267, "symmetry": "B2u", "allowed_in": "infrared", "gruneisen_parameter": 1.24, "slope_cm-1_per_GPa": 8.9, "kinetic_energy_and_motion": "F 72%, Na 18%"}, {"frequency_cm-1": 270, "symmetry": "B1u", "allowed_in": "infrared", "gruneisen_parameter": 1.4, "slope_cm-1_per_GPa": 10.2, "kinetic_energy_and_motion": "F 51%, Na 39%"}, {"frequency_cm-1": 277, "symmetry": "B1g", "allowed_in": "Raman", "gruneisen_parameter": 1.29, "slope_cm-1_per_GPa": 9.7, "kinetic_energy_and_motion": "F 71%, Na 21%"}, {"frequency_cm-1": 284, "symmetry": "Ag", "allowed_in": "Raman", "gruneisen_parameter": 1.47, "slope_cm-1_per_GPa": 11.3, "kinetic_energy_and_motion": "Na 54%, F 45%"}, {"frequency_cm-1": 286, "symmetry": "B3u", "allowed_in": "infrared", "gruneisen_parameter": 1.42, "slope_cm-1_per_GPa": 11.0, "kinetic_energy_and_motion": "Na 55%, F 42%"}, {"frequency_cm-1": 289, "symmetry": "B2g", "allowed_in": "Raman", "gruneisen_parameter": 0.89, "slope_cm-1_per_GPa": 7.0, "kinetic_energy_and_motion": "F 38%, O 33%, Na 22%"}, {"frequency_cm-1": 308, "symmetry": "B2u", "allowed_in": "infrared", "gruneisen_parameter": 0.3, "slope_cm-1_per_GPa": 2.5, "kinetic_energy_and_motion": "O 86%; bends WO₄ groups"}, {"frequency_cm-1": 314, "symmetry": "Au", "allowed_in": "neither Raman nor infrared", "gruneisen_parameter": 0.34, "slope_cm-1_per_GPa": 2.9, "kinetic_energy_and_motion": "O 83%; bends WO₄ groups"}, {"frequency_cm-1": 322, "symmetry": "Ag", "allowed_in": "Raman", "gruneisen_parameter": 0.22, "slope_cm-1_per_GPa": 1.9, "kinetic_energy_and_motion": "O 93%; bends WO₄ groups"}, {"frequency_cm-1": 322, "symmetry": "B1u", "allowed_in": "infrared", "gruneisen_parameter": 0.32, "slope_cm-1_per_GPa": 2.8, "kinetic_energy_and_motion": "O 81%; bends WO₄ groups"}, {"frequency_cm-1": 326, "symmetry": "B1g", "allowed_in": "Raman", "gruneisen_parameter": 0.31, "slope_cm-1_per_GPa": 2.8, "kinetic_energy_and_motion": "O 89%; bends WO₄ groups"}, {"frequency_cm-1": 328, "symmetry": "B3u", "allowed_in": "infrared", "gruneisen_parameter": 0.26, "slope_cm-1_per_GPa": 2.4, "kinetic_energy_and_motion": "O 89%; bends WO₄ groups"}, {"frequency_cm-1": 332, "symmetry": "B3g", "allowed_in": "Raman", "gruneisen_parameter": 0.26, "slope_cm-1_per_GPa": 2.3, "kinetic_energy_and_motion": "O 90%; bends WO₄ groups"}, {"frequency_cm-1": 332, "symmetry": "B1u", "allowed_in": "infrared", "gruneisen_parameter": 0.53, "slope_cm-1_per_GPa": 4.8, "kinetic_energy_and_motion": "O 68%, F 18%; bends WO₄ groups"}, {"frequency_cm-1": 332, "symmetry": "B2g", "allowed_in": "Raman", "gruneisen_parameter": 0.32, "slope_cm-1_per_GPa": 2.9, "kinetic_energy_and_motion": "O 88%; bends WO₄ groups"}, {"frequency_cm-1": 341, "symmetry": "Ag", "allowed_in": "Raman", "gruneisen_parameter": 0.23, "slope_cm-1_per_GPa": 2.2, "kinetic_energy_and_motion": "O 86%; bends WO₄ groups"}, {"frequency_cm-1": 341, "symmetry": "B3u", "allowed_in": "infrared", "gruneisen_parameter": 0.29, "slope_cm-1_per_GPa": 2.7, "kinetic_energy_and_motion": "O 89%; bends WO₄ groups"}, {"frequency_cm-1": 342, "symmetry": "B2g", "allowed_in": "Raman", "gruneisen_parameter": 0.51, "slope_cm-1_per_GPa": 4.7, "kinetic_energy_and_motion": "O 71%, F 20%; bends WO₄ groups"}, {"frequency_cm-1": 343, "symmetry": "Au", "allowed_in": "neither Raman nor infrared", "gruneisen_parameter": 0.5, "slope_cm-1_per_GPa": 4.7, "kinetic_energy_and_motion": "O 93%; bends WO₄ groups"}, {"frequency_cm-1": 345, "symmetry": "B2u", "allowed_in": "infrared", "gruneisen_parameter": 0.45, "slope_cm-1_per_GPa": 4.2, "kinetic_energy_and_motion": "O 89%; bends WO₄ groups"}, {"frequency_cm-1": 349, "symmetry": "B1u", "allowed_in": "infrared", "gruneisen_parameter": 0.36, "slope_cm-1_per_GPa": 3.4, "kinetic_energy_and_motion": "O 92%; bends WO₄ groups"}, {"frequency_cm-1": 352, "symmetry": "B3u", "allowed_in": "infrared", "gruneisen_parameter": 0.29, "slope_cm-1_per_GPa": 2.8, "kinetic_energy_and_motion": "O 88%; bends WO₄ groups"}, {"frequency_cm-1": 353, "symmetry": "Ag", "allowed_in": "Raman", "gruneisen_parameter": 0.32, "slope_cm-1_per_GPa": 3.1, "kinetic_energy_and_motion": "O 93%; bends WO₄ groups"}, {"frequency_cm-1": 356, "symmetry": "B3g", "allowed_in": "Raman", "gruneisen_parameter": 0.3, "slope_cm-1_per_GPa": 2.9, "kinetic_energy_and_motion": "O 94%; bends WO₄ groups"}, {"frequency_cm-1": 356, "symmetry": "B1g", "allowed_in": "Raman", "gruneisen_parameter": 0.45, "slope_cm-1_per_GPa": 4.3, "kinetic_energy_and_motion": "O 93%; bends WO₄ groups"}, {"frequency_cm-1": 358, "symmetry": "B2g", "allowed_in": "Raman", "gruneisen_parameter": 1.36, "slope_cm-1_per_GPa": 13.2, "kinetic_energy_and_motion": "F 72%, O 19%"}, {"frequency_cm-1": 365, "symmetry": "B1u", "allowed_in": "infrared", "gruneisen_parameter": 1.23, "slope_cm-1_per_GPa": 12.2, "kinetic_energy_and_motion": "F 72%, O 21%"}, {"frequency_cm-1": 384, "symmetry": "B2g", "allowed_in": "Raman", "gruneisen_parameter": 0.71, "slope_cm-1_per_GPa": 7.4, "kinetic_energy_and_motion": "O 57%, Na 21%, F 18%; bends WO₄ groups"}, {"frequency_cm-1": 821, "symmetry": "Ag", "allowed_in": "Raman", "gruneisen_parameter": 0.03, "slope_cm-1_per_GPa": 0.6, "kinetic_energy_and_motion": "O 89%; stretches W–O antisymmetrically"}, {"frequency_cm-1": 823, "symmetry": "B3u", "allowed_in": "infrared", "gruneisen_parameter": 0.05, "slope_cm-1_per_GPa": 1.1, "kinetic_energy_and_motion": "O 89%; stretches W–O antisymmetrically"}, {"frequency_cm-1": 824, "symmetry": "B2g", "allowed_in": "Raman", "gruneisen_parameter": 0.02, "slope_cm-1_per_GPa": 0.5, "kinetic_energy_and_motion": "O 89%; stretches W–O antisymmetrically"}, {"frequency_cm-1": 828, "symmetry": "B1u", "allowed_in": "infrared", "gruneisen_parameter": 0.04, "slope_cm-1_per_GPa": 1.0, "kinetic_energy_and_motion": "O 89%; stretches W–O antisymmetrically"}, {"frequency_cm-1": 854, "symmetry": "Au", "allowed_in": "neither Raman nor infrared", "gruneisen_parameter": 0.38, "slope_cm-1_per_GPa": 8.7, "kinetic_energy_and_motion": "O 89%; stretches W–O antisymmetrically"}, {"frequency_cm-1": 856, "symmetry": "B3g", "allowed_in": "Raman", "gruneisen_parameter": 0.37, "slope_cm-1_per_GPa": 8.7, "kinetic_energy_and_motion": "O 89%; stretches W–O antisymmetrically"}, {"frequency_cm-1": 857, "symmetry": "Ag", "allowed_in": "Raman", "gruneisen_parameter": 0.36, "slope_cm-1_per_GPa": 8.5, "kinetic_energy_and_motion": "O 89%; stretches W–O antisymmetrically"}, {"frequency_cm-1": 859, "symmetry": "B2g", "allowed_in": "Raman", "gruneisen_parameter": 0.35, "slope_cm-1_per_GPa": 8.2, "kinetic_energy_and_motion": "O 88%; stretches W–O antisymmetrically"}, {"frequency_cm-1": 873, "symmetry": "B2u", "allowed_in": "infrared", "gruneisen_parameter": 0.37, "slope_cm-1_per_GPa": 8.8, "kinetic_energy_and_motion": "O 89%; stretches W–O antisymmetrically"}, {"frequency_cm-1": 876, "symmetry": "B1g", "allowed_in": "Raman", "gruneisen_parameter": 0.37, "slope_cm-1_per_GPa": 8.7, "kinetic_energy_and_motion": "O 88%; stretches W–O antisymmetrically"}, {"frequency_cm-1": 877, "symmetry": "B1u", "allowed_in": "infrared", "gruneisen_parameter": 0.35, "slope_cm-1_per_GPa": 8.3, "kinetic_energy_and_motion": "O 89%; stretches W–O antisymmetrically"}, {"frequency_cm-1": 925, "symmetry": "B3u", "allowed_in": "infrared", "gruneisen_parameter": 0.33, "slope_cm-1_per_GPa": 8.2, "kinetic_energy_and_motion": "O 89%; stretches W–O antisymmetrically"}, {"frequency_cm-1": 953, "symmetry": "B1u", "allowed_in": "infrared", "gruneisen_parameter": 0.25, "slope_cm-1_per_GPa": 6.6, "kinetic_energy_and_motion": "O 100%; stretches W–O symmetrically"}, {"frequency_cm-1": 953, "symmetry": "B3u", "allowed_in": "infrared", "gruneisen_parameter": 0.26, "slope_cm-1_per_GPa": 6.6, "kinetic_energy_and_motion": "O 100%; stretches W–O symmetrically"}, {"frequency_cm-1": 956, "symmetry": "B2g", "allowed_in": "Raman", "gruneisen_parameter": 0.26, "slope_cm-1_per_GPa": 6.7, "kinetic_energy_and_motion": "O 100%; stretches W–O symmetrically"}, {"frequency_cm-1": 956, "symmetry": "Ag", "allowed_in": "Raman", "gruneisen_parameter": 0.26, "slope_cm-1_per_GPa": 6.6, "kinetic_energy_and_motion": "O 100%; stretches W–O symmetrically"}], "bulk_modulus_GPa": 37, "percent_change_of_axes_for_1_percent_of_volume": {"a": 0.59, "b": 0.25, "c": 0.17}}, "ground_state": {"method": "r²SCAN", "program": "dft", "energy_above_hull_meV_per_atom": 19, "magnetic_order": "none"}, "notes_on_the_results": {"notes": ["A separate calculation of its harmonic spectrum, by frozen waves, found no imaginary mode at its own wavevectors."]}, "run_times": {"this_property": ["r²SCAN relaxation in a fixed cell, 8 runs (36 atoms, 105 k-points): from 28 s (2 steps) to 84 s (5 steps) on 16 vCPUs (Intel Xeon), summing to 6.6 min.", "r²SCAN DFPT Γ-point phonons with their ground state, 3 runs (36 atoms, 16 k-points): 92 s to 2.5 min each on 16 vCPUs (Intel Xeon), summing to 5.7 min.", "Together these used 3.3 vCPU-hours."]}}